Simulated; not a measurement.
{"formula": "Pb5As3O9Cl", "space_group": "P6_3/m", "property": "core-level shift in X-ray photoemission", "of": {"line": "Pb 4f", "reference": "lead, in space group 225"}, "method": {"name": "r²SCAN without spin–orbit coupling, with a core electron taken out of one atom in a supercell of 72 atoms, and the valence electrons relaxed (ΔSCF). Our own script subtracts the reference crystal's result", "program": "VASP 6.6.1, with our DFT code and pydefect 0.10.1 for a charged supercell's images", "known_error": "In our tests on 16 lines of oxides with a gap, 11 shifts were 0.4 to 1.5 eV above the measured ones, by 1.1 on average, and the others, which were Ti's and those of the narrow-gap Bi₂O₂Se, were up to 0.8 below them."}, "notes": ["The hole leaves the supercell charged. The screening part includes a correction of +0.37 eV for its periodic images, with the electrons' permittivity of 4.8 that our DFT code gives in r²SCAN.", "Counted from the valence band's top, as the known error's measurements of such crystals are too, a shift tells as much of that top as of the atom's charge. Counted from the Fermi level, as most spectra are, the line would lie higher by up to that top's real distance from the conduction band. The top is r²SCAN's, whose error differs between kinds of state, so a small shift between two crystals with unlike tops may be the functional's.", "The sites of Pb are numbered as the structure lists them, and a value without a site is the mean over its atoms.", "A positive shift is a higher binding energy than the reference's. The initial-state part is from the level's depth in the ground state, and the screening part is positive where the hole is screened less well than in the reference. Satellites, vibrations and surfaces are left out.", "The level's depth is from the crystal's own cell, and the screening part from two runs of the supercell with the same settings, with the hole and without. There the hole's atom is a species of its own, and the others may have softer PAW files.", "The reference was calculated at its measured structure.", "The remaining notes are on the crystal's structure and ground state.", "The gap in r²SCAN is typically 20 to 30% too narrow, by our tests.", "With spin–orbit coupling a gap in r²SCAN is usually too narrow, so it needn't be nearer the real one than the gap without."], "caution": "The crystal's structure or ground state is in some doubt; see the notes after the results.", "values": {"binding_energy_from_the_valence_band_top_eV": 136.79, "binding_energy_shift_eV": -0.11, "initial_state_part_eV": -1.74, "screening_part_eV": 1.63, "binding_energy_from_the_valence_band_top_by_site_eV": {"Pb1": 137.04, "Pb2": 136.62}, "binding_energy_shift_by_site_eV": {"Pb1": 0.14, "Pb2": -0.28}, "initial_state_part_by_site_eV": {"Pb1": -1.42, "Pb2": -1.96}, "screening_part_by_site_eV": {"Pb1": 1.56, "Pb2": 1.68}, "counted_from": "the valence band's top", "reference_counted_from": "the Fermi level"}, "structure": {"cell": {"a": 10.394, "c": 7.064}, "sites": [["Pb", "4f", "1/3", "2/3", 0.0105], ["Pb", "6h", 0.0387, 0.2666, 0.25], ["As", "6h", 0.0156, 0.6007, 0.25], ["O", "6h", 0.1493, 0.5365, 0.25], ["O", "12i", 0.0954, 0.7243, 0.0603], ["Cl", "2b", 0, 0, 0]], "relaxed_in": "r²SCAN", "starting_structure": "a measured one from the Crystallography Open Database"}, "ground_state": {"method": "r²SCAN", "program": "our DFT code", "energy_above_hull_meV_per_atom": 0, "magnetic_order": "none"}, "notes_on_the_results": {"notes": ["The remaining notes are on the crystal's structure and ground state.", "The ground state's band edges weren't searched for again with spin–orbit coupling, so its gap with that may be too wide."]}, "run_times": {"this_property": ["Our DFT code, r²SCAN DFPT permittivity and Born charges with their ground state (36 atoms, 36 k-points, further k-points of its own for the field's response): 50 s on 16 vCPUs (AMD EPYC).", "pydefect, image-charge correction: 2 s on 4 vCPUs (AMD EPYC).", "Its runs, timed or not, include those on its reference."]}}